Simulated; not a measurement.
{"formula": "HfZr3C4", "space_group": "Pm-3m", "property": "electron–phonon coupling and superconductivity", "method": {"name": "Harmonic phonons and their coupling to the electrons by linear response in r²SCAN, without spin–orbit coupling, and then the isotropic Eliashberg equations, with an assumed μ* of 0.13, the conventional value (arXiv:cond-mat/9604124), which we take at the phonons' root mean square energy", "program": "dft", "known_error": "In our tests on 39 superconductors it gave 0.3 to 5.5 times the measured transition temperature, and typically 1.3 times, on 20 its λ was typically 1.5 times the value inferred from experiment, and a few metals that hardly superconduct, or don't, got transitions of up to 12 K."}, "notes": ["The mesh of phonons stands for a supercell 14 Å wide. The electrons' smearing of 0.4 eV, with which the phonons were calculated, can hide a weak charge-density wave. For the sums over the Fermi surface, the phonons and their coupling were interpolated onto a much denser mesh.", "A transition temperature of zero means that none was found down to 0.1 K."], "caution": "Some of these results are doubtful; see the notes after them.", "structure": {"cell": {"a": 4.694}, "sites": [["Hf", "1a", 0, 0, 0], ["Zr", "3c", 0, 0.5, 0.5], ["C", "1b", 0.5, 0.5, 0.5], ["C", "3d", 0.5, 0, 0]], "relaxed_in": "r²SCAN", "starting_structure": "a calculated one from the Alexandria database"}, "values": {"electron_phonon_coupling_lambda": 0.18, "lambda_by_the_element_that_moves": {"Hf": 0.02, "Zr": 0.05, "C": 0.12}, "three_lowest_branches_share_of_lambda_percent": 9, "most_strongly_coupled_share_of_the_zone_that_gives_half_of_lambda_percent": 13, "superconducting_temperature_K": 0.0, "superconducting_temperature_at_other_mu_star_K": {"0.10": 0, "0.16": 0}, "superconducting_temperature_anisotropic_K": 0.0, "sommerfeld_coefficient_with_phonon_enhancement_mJ_per_K2_per_mol_of_formula_units": 2.6, "states_of_both_spins_at_fermi_level_per_eV_per_atom": 0.12, "plasma_energy_eV": 3.1, "root_mean_square_fermi_speed_1e6_m_per_s": 0.64, "coupling_weighted_logarithmic_mean_phonon_energy_meV": 41, "coupling_weighted_root_mean_square_phonon_energy_meV": 50, "lambda_times_mean_square_phonon_energy_meV2": 470, "phonon_energy_below_which_half_of_lambda_lies_meV": 55, "highest_phonon_energy_meV": 85}, "ground_state": {"method": "r²SCAN", "program": "dft", "energy_above_hull_meV_per_atom": 4, "magnetic_order": "none"}, "notes_on_the_results": {"notes": ["With an eighth of the points on the mesh for the Fermi surface, λ comes out 1% higher. The full mesh's density of states is within 3% of the converged one. The phonons' own mesh wasn't refined. The phonons were calculated directly at none of the wavevectors that would double the primitive cell, so an instability there could be missed."]}, "run_times": {"this_property": ["r²SCAN single point, 2 runs (8 atoms): 4 s (864 k-points) and 6 s (5×5×5 k-mesh) on 4 vCPUs (AMD EPYC).", "r²SCAN relaxation (8 atoms, 500 k-points, 3 steps): 9 s on 4 vCPUs (Intel Xeon Platinum 8488C).", "r²SCAN DFPT electron–phonon coupling with its ground state, Boltzmann resistivity and Eliashberg equations (8 atoms, 6×6×6 k-mesh, 3×3×3 q-mesh, 18×18×18 fine k- and q-mesh): 6.5 min on 16 vCPUs (AMD EPYC).", "Together these used 1.8 vCPU-hours."]}}